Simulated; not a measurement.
{"formula": "SrLa4Al4TiO15", "space_group": "Cmmm", "property": "band gap", "method": {"name": "HSE06, without phonons or spin–orbit coupling, but for the values that name the coupling", "program": "dft"}, "notes": ["Whether the gap is direct is left open, since the calculated cell is nearly 5 copies of a smaller one, whose bands it folds together."], "structure": {"cell": {"a": 5.378, "b": 26.954, "c": 3.822}, "sites": [["Sr", "2a", 0, 0, 0], ["La", "4i", 0, 0.2, 0], ["La", "4i", 0, 0.3973, 0], ["Al", "4j", 0, 0.1013, 0.5], ["Al", "4j", 0, 0.2992, 0.5], ["Ti", "2c", 0.5, 0, 0.5], ["O", "2b", 0.5, 0, 0], ["O", "4f", 0.25, 0.25, 0.5], ["O", "4i", 0, 0.1031, 0], ["O", "4i", 0, 0.2998, 0], ["O", "8q", 0.2485, 0.4478, 0.5], ["O", "8q", 0.2487, 0.3491, 0.5]], "relaxed_in": "r²SCAN", "starting_structure": "a calculated one from the Alexandria database"}, "values": {"band_gap_eV": 4.23, "gap_type": null, "least_direct_gap_eV": null, "band_gap_with_spin_orbit_eV": 4.22}, "ground_state": {"method": "r²SCAN", "program": "dft", "energy_above_hull_meV_per_atom": 9, "band_gap_eV": 3.09, "magnetic_order": "none"}, "notes_on_the_results": {"notes": ["The gap with spin–orbit coupling is HSE06's, less the 0.01 eV that the coupling takes from the gap in r²SCAN on this structure."], "on_the_method": {"known_error": "In our tests on 35 oxides of early transition metals to which it gave over 4 eV, HSE06's gap was always wider than the measured one, mostly an edge of absorption, by 1.0 eV on average."}}, "run_times": {"this_property": ["HSE06 single point with band energies (25 atoms, 25 k-points, bands at 7 k-points): 28 s on 16 vCPUs (AMD EPYC).", "r²SCAN+SOC single point with band energies (25 atoms, 30 k-points, with a search for the band edges over many further k-points): 26 s on 16 vCPUs (AMD EPYC).", "Together these used 14 vCPU-minutes.", "Of these, the runs added for a study of the band edges with spin–orbit coupling (methods run: r²SCAN+SOC) used 6.9 vCPU-minutes.", "A calculation may also rest on runs that weren't added for it."]}}